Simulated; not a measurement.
{"formula": "Co3Ni2Rh2", "space_group": "C2/m", "property": "relaxed structure and formation energy", "method": {"name": "r²SCAN", "program": "dft", "known_error": "On magnetic metals in our tests, it missed measured formation enthalpies by 0.08 eV per atom and volumes by 2% on average. Its competing phases and elements may have used any of our builds. Put on one zero, their energies agreed within 0.13 meV per atom in nine of ten, but about one magnetic run in fifty ended in another state."}, "notes": ["A learned potential took the relaxation's first steps, and DFT finished it. No distortion of lower symmetry was looked for, except any that an order of spins or orbitals brings, so the crystal may be unstable against one.", "The hull is built from a list of measured and predicted phases of these elements, in the same method. Most of those were relaxed by a learned potential and then loosely by DFT, which in a few left the potential's cell as it was.", "In our tests the cohesive energies of 22 transition metals missed by 0.4 eV per atom on average, and a compound carries its elements' errors in proportion.", "The states at the Fermi level are averaged over about 0.1 eV.", "A label such as Co1 counts that element's sites, in the structure's order.", "The formation energy is relative to ferromagnetic fcc Co (lower in r²SCAN than its usual form), ferromagnetic fcc Ni and fcc Rh.", "Our list of phases has no other structure of this formula, so none was compared.", "r²SCAN puts the magnetic metals Cr, Fe and Co too low in energy beside many of their compounds, so one that has been made can seem unstable, most of all where that element is among its competing phases. In our tests, the formation energies of CoSb, Co₂P, Zr₂Co, HfCo₂, FeGe, FeSi and Cr₃Si lay about 0.1 to 0.2 eV per atom above measured ones, but those of Pt's alloys with Cr or Fe (CrPt₃, FePt, FePt₃ and Fe₃Pt) lay about as far below.", "The calculation leaves out spin–orbit coupling, which is strong on Rh, and can change or remove the moments, and with them the order and any gap.", "r²SCAN can give a metal moments that are too large, or that the real one lacks, and can choose the wrong order."], "values": {"formation_energy_eV_per_atom": 0.033, "energy_above_hull_meV_per_atom": 55, "cohesive_energy_eV_per_atom": 4.88, "band_gap_eV": 0.0, "states_at_fermi_level_per_eV_per_atom": 0.98, "unenhanced_sommerfeld_coefficient_mJ_per_K2_per_mol_of_atoms": 2.31, "density_g_per_cm3": 10.07, "volume_Å3_per_atom": 11.77, "magnetic_order": "ferromagnetic", "kind_of_order_is_decided_in_this_method": true, "net_moment_μB_per_formula_unit": 9.05, "dimensions_of_bonding": 3, "is_polar": false, "nearest_neighbours_Å": {"Co–Ni": 2.44, "Co–Rh": 2.54}, "neighbours": {"Co1": "4 Ni at 2.51 Å, 6 Co (4 at 2.52 and 2 at 2.60 Å) and 2 Rh at 2.54 Å [cuboctahedron]", "Co2": "3 Ni (1 at 2.44 and 2 at 2.49 Å), 6 Co (2 at 2.46, 2 at 2.52 and 2 at 2.60 Å) and 3 Rh (2 at 2.57 and 1 at 2.70 Å) [cuboctahedron]", "Ni": "5 Co (1 at 2.44, 2 at 2.49 and 2 at 2.51 Å), 4 Rh at 2.56 Å and 3 Ni (2 at 2.60 and 1 at 2.78 Å) [cuboctahedron]", "Rh": "4 Co (1 at 2.54, 2 at 2.57 and 1 at 2.70 Å), 4 Ni at 2.56 Å and 4 Rh (2 at 2.60 and 2 at 2.64 Å) [cuboctahedron]"}, "lowest_mixture_of_other_formulas": [{"formula": "Co7Rh6", "space_group": "R-3m", "share_of_atoms": 0.619, "formation_energy_eV_per_atom": -0.029, "structure_is_from": "our own calculations"}, {"formula": "CoNi8", "space_group": "I4/mmm", "share_of_atoms": 0.245, "formation_energy_eV_per_atom": -0.007, "structure_is_from": "Alexandria"}, {"formula": "CoNi", "space_group": "Pmma", "share_of_atoms": 0.136, "formation_energy_eV_per_atom": -0.024, "structure_is_from": "our own calculations"}], "energy_above_that_mixture_meV_per_atom": 55}, "structure": {"cell": {"a": 10.819, "b": 2.596, "c": 6.247, "beta": 110.01}, "sites": [["Co", "2a", 0, 0, 0], ["Co", "4i", 0.2881, 0, 0.8667], ["Ni", "4i", 0.4208, 0, 0.2714], ["Rh", "4i", 0.1371, 0, 0.4218]], "relaxed_in": "r²SCAN", "before_relaxation": {"source": "a calculated one from the Alexandria database", "space_group": "C2/m", "cell": {"a": 11.01, "b": 2.61, "c": 6.297, "beta": 110.71}, "sites": [["Co", "2a", 0, 0, 0], ["Co", "4i", 0.2889, 0, 0.8684], ["Ni", "4i", 0.4219, 0, 0.2705], ["Rh", "4i", 0.138, 0, 0.4244]]}}, "run_times": {"relaxation_and_ground_state": ["The learned potential PET-OMat, first guess at the structure, which DFT may not use (7 atoms): 6 s on 4 vCPUs (AMD EPYC).", "r²SCAN single point, 11 runs (7 atoms): from 12 s (108 k-points, spin-polarised) to 67 s (525 k-points, spin-polarised, light settings) on 4 vCPUs (Intel Xeon), summing to 5.9 min.", "r²SCAN single point, 35 runs (spin-polarised): from 7 s (14 atoms, 270 k-points, light settings) to 1.8 min (14 atoms, 384 k-points, light settings) on 16 vCPUs, summing to 19 min.", "r²SCAN relaxation, 3 runs (spin-polarised): from 23 s (7 atoms, 480 k-points, 6 steps) to 60 s (14 atoms, 245 k-points, 7 steps) on 16 vCPUs (Intel Xeon), summing to 1.9 min.", "r²SCAN single point with band energies, 2 runs (7 atoms, 1,152 k-points, bands at 367 k-points, spin-polarised): 46 to 56 s each on 16 vCPUs (Intel Xeon).", "Together these used 6.5 vCPU-hours."]}}